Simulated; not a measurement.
{"step": "CH3CH(CH)NC(CH3)N* + O* → CH3CH(C)NC(CH3)N* + OH*", "face": "Co(0001)", "about": "Part of a network of reactions for the thermal atomic layer deposition of Co on itself. The slab was cut from the crystal at rev-vdW-DF2's lattice (a = 2.478, c = 4.003 Å), and is 6.0 Å thick, with its lowest 50% of atoms held. It's a magnet in rev-vdW-DF2, with up to 1.7 μB on an atom, and the learned potentials that proposed its structures take no spin. In rev-vdW-DF2's tests of this slab with Cl, CO and an adatom, a finer k-mesh than the energies' moved an energy of adsorption by up to 0.02 eV (1.2%), a wider cell (where the site was the same) by 0.01 eV (0.7%), and more held layers by 0.02 eV (0.9%), where the percentages are of those energies' mean size. r²SCAN+rVV10 makes the clean slab a stronger magnet than rev-vdW-DF2 does (1.80 μB an atom against 1.67), and can stand apart on it: counted from CH₄ and H₂, it puts a C atom 0.67 eV higher, against at most 0.13 on the pure metals without spin.", "method": "Plane-wave PAW DFT in our DFT code. rev-vdW-DF2 made the structures and vibrations, from starts that learned potentials proposed, and r²SCAN+rVV10, optB88-vdW and RPBE are single points on those structures. optB88-vdW is close kin to rev-vdW-DF2, so their agreement shows little, and RPBE has no dispersion, so it binds large fragments too weakly. A star marks what is adsorbed. Each fragment is alone in its cell on a clean face, where a film that grows is crowded and rough. Energies are electronic, with no zero-point energy unless they say so. The slab is Co64, with its lowest 32 atoms held, in a cell of 0.85 nm² by 22.5 Å, with a dipole correction. Its k-mesh is 2×2 shifted for structures and 3×3 shifted for energies, which are extrapolated from a Gaussian smearing of 0.2 eV. Each energy had a search for lower electronic states. rev-vdW-DF2's also tested for a magnet, and the other methods have spin only where it found one. Wavenumbers are with the slab held still, so by the reduced mass the stretch of a bond to one of its atoms is too low, by up to about half where that atom is much the lighter. Reactants and products are each at their lowest found, and apart, from runs that aren't among those timed here. Atoms count as bonded within 1.22 times the sum of their covalent radii plus 0.1 Å, and hollows of different stacking aren't told apart.", "search": "The learned potential PET-MAD began 18 scans and 40 guesses with the bonds half made, and refined the lowest, which it also tried at 24 other places. Another learned potential climbed from 32 copies of the lowest tops. DFT tried 4 of the lowest paths, and a lower one may exist. Moves between sites and conformers are taken to be faster than the step. One calculator jumped between all these structures, which is the likely cause of any warning on its trajectory's energy.", "known_errors": ["Against 15 barriers of small molecules on Ru, Rh, Ir and NiAl, derived from measurements (three are those of functionals that match molecular beams, one of them RPBE), the mean absolute error was 0.41 eV (46% of the mean size) in rev-vdW-DF2, 0.50 (55%) in r²SCAN+rVV10, 0.35 (39%) in optB88-vdW and 0.16 (18%) in RPBE. On average rev-vdW-DF2 put the 7 from the gas 0.56 eV (77%) too low, the 5 splittings on the surface 0.29 eV (31%) too low and the 3 recombinations 0.28 eV (22%) too high. In rev-vdW-DF2, 29 differences between them of over 0.2 eV (0.87 on average) were 58% off, and 86% had the right sign. So rev-vdW-DF2 missed our pass mark (0.2 eV and 25%, with differences under 50% off and 85% right in sign). RPBE met it. Trends between faces are barely tested. No measured case had a halogen, a precursor or a large ligand, or was on Mo or a silicide.", "A random 162 steps were searched again on PET-MAD alone, about three times as hard and from another seed. In rev-vdW-DF2 its top was over 0.1 eV lower (about 14% of a typical barrier) in 24, and that much higher in 11. Only 10 of the lower ones were converged saddles that lead to the products, and those were at most 0.5 eV lower.", "As a test of the program alone, VASP made r²SCAN+rVV10 single points on the same structures for 1099 steps of smaller fragments without spin. Its barriers differed from our DFT code's by a mean 0.004 eV (0.6% of their mean size), and by at most 0.03."], "outcome": "The top is a saddle that was converged on DFT's forces, with a negative curvature along its mode. DFT relaxations from its two sides gave the structures before and after it. Those could stop at 0.05 eV/Å, so either may be a shelf and no true minimum.", "top_above_the_reactants_eV": {"rev-vdW-DF2": 1.36, "r²SCAN+rVV10": 1.33, "optB88-vdW": 1.43, "RPBE": 1.41, "range": "0.10 eV, 7% of their mean size (0.10 eV without RPBE)"}, "reaction_energy_eV": {"rev-vdW-DF2": 0.1, "r²SCAN+rVV10": 0.51, "optB88-vdW": 0.05, "RPBE": -0.16, "range": "0.67 eV, 327% of their mean size (0.46 eV without RPBE)", "signs": "differ, but only by RPBE's"}, "rates": {"about": "By transition-state theory, at kT/h over the highest in free energy of the top and the two sides, with no tunnelling, diffusion or count of equivalent paths. Where two fragments meet, a constant is per site, and is to be multiplied by both coverages. The adsorbate's atoms vibrate harmonically on a rigid slab, with imaginary modes and those under 50 cm⁻¹ raised to that, which understates the entropy of what is loosely bound.", "°C": [200, 300, 400], "forward": {"rev-vdW-DF2_zero_point_change_to_the_top_eV": -0.14, "rev-vdW-DF2_prefactor_over_the_top_at_300_°C_per_s": "1.1e+13", "log10_rate_constant_per_s": {"rev-vdW-DF2": [0.0, 2.3, 4.0], "r²SCAN+rVV10": [0.3, 2.6, 4.2], "optB88-vdW": [-0.7, 1.7, 3.5], "RPBE": [-0.5, 1.9, 3.6], "range": [1.0, 0.9, 0.7], "range_without_RPBE": [1.0, 0.9, 0.7]}}, "backward": {"rev-vdW-DF2_zero_point_change_to_the_top_eV": -0.17, "rev-vdW-DF2_prefactor_over_the_top_at_300_°C_per_s": "3.5e+12", "log10_rate_constant_per_s": {"rev-vdW-DF2": [0.9, 3.0, 4.4], "r²SCAN+rVV10": [5.6, 6.8, 7.7], "optB88-vdW": [-0.4, 1.9, 3.5], "RPBE": [-2.4, 0.2, 2.1], "range": [8.0, 6.6, 5.6], "range_without_RPBE": [6.0, 4.9, 4.2]}}}, "in_rev-vdW-DF2": {"apart": {"CH3CH(CH)NC(CH3)N*": "C to 3 Co; N to 2 Co; C to 1 Co; N to 3 Co", "O*": "O to 3 Co", "CH3CH(C)NC(CH3)N*": "C to 3 Co; N to 3 Co", "OH*": "O to 3 Co"}, "along_the_path": {"before": {"eV_against_the_top_on_the_structures_mesh": -1.29, "parting_C1–H2_Å": 1.12, "forming_H2–O16_Å": 2.7, "bonded": "C to 3 Co; N to 2 Co; C to 1 Co; N to 3 Co; O to 3 Co"}, "top": {"eV_against_the_top_on_the_structures_mesh": 0.0, "parting_C1–H2_Å": 1.43, "forming_H2–O16_Å": 1.25, "bonded": "C to 3 Co; N to 2 Co; C to 1 Co; N to 3 Co; O to 3 Co"}, "after": {"eV_against_the_top_on_the_structures_mesh": -0.85, "parting_C1–H2_Å": 4.11, "forming_H2–O16_Å": 0.97, "bonded": "C to 3 Co; N to 1 Co; C to 1 Co; N to 3 Co; O to 3 Co"}}, "at_the_top": {"bonds_to_the_slab_Å": {"C1–Co(s)": [1.91, 1.96, 1.98], "N9–Co(s)": [2.0, 2.25], "C10–Co(s)": [2.1], "N15–Co(s)": [1.88, 1.94, 2.0], "O16–Co(s)": [1.9, 1.95, 2.07]}, "own_bonds_Å": {"C1–C3": 1.54, "C3–C5": 1.53, "C3–N9": 1.51, "N9–C10": 1.38, "C10–C11": 1.5, "C10–N15": 1.37, "H2–O16": 1.25}, "bader_charge_e": -2.11, "bader_charges_e": {"C1": -0.67, "C3": 0.31, "C5": 0.02, "N9": -1.03, "C10": 0.79, "C11": 0.03, "N15": -1.1, "O16": -1.01}, "work_function_eV": {"clean": 5.21, "with_it": 4.2}, "d_band_centre_of_the_bonded_atoms_when_clean_eV": -1.39, "moment_of_the_cell_μB": {"clean": 106.89, "with_it": 105.38}, "largest_move_of_a_slab_atom_Å": 0.17, "wavenumbers_cm-1": "1601i 92 110 132 151 186 222 233 263 278 290 311 345 428 438 456 490 511 554 578 612 790 855 894 927 969 997 1010 1025 1053 1204 1220 1249 1304 1306 1344 1351 1418 1423 1428 1434 2919 2939 2941 3000 3013 3020 3046", "structure_Å": "C1 0.00 0.00 1.32; H2 -0.95 1.03 1.62; C3 1.11 -0.02 2.38; H4 1.15 -1.03 2.84; C5 0.90 1.03 3.48; H6 -0.05 0.83 4.01; H7 0.86 2.03 3.04; H8 1.72 0.99 4.21; N9 2.41 0.28 1.67; C10 3.61 -0.28 2.04; C11 3.76 -1.19 3.23; H12 3.66 -0.61 4.16; H13 4.76 -1.65 3.21; H14 3.00 -1.99 3.23; N15 4.70 0.08 1.31; O16 -1.55 2.09 1.36; Co(s) -1.40 -0.79 0.16; Co(s) 1.04 -0.79 -0.07; Co(s) -0.13 1.44 0.01; Co(s) 3.46 -0.81 0.02; Co(s) 2.29 1.45 0.06; Co(s) 6.00 -0.77 0.15; Co(s) 4.76 1.45 0.02; Co(s) -2.72 1.40 0.02; Co(s) -1.43 3.56 0.09"}}, "run_times": ["a search for a fragment's poses with the learned potential PET-MAD (79 atoms): 503 s on 16 vCPUs (AMD EPYC).", "a search for a step's saddles with the learned potential PET-MAD (80 atoms): 2,464 s on 16 vCPUs (AMD EPYC).", "rev-vdW-DF2 search for a saddle and its ends in our DFT code, with the learned potential PET-MAD choosing the steps, 2 runs (80 atoms): 611 to 1,519 s each on 16 vCPUs (AMD EPYC).", "rev-vdW-DF2 relaxation of a slab in our DFT code (64 atoms): 82 s on 16 vCPUs (Intel Xeon).", "rev-vdW-DF2 single point on a slab in our DFT code, with a search for lower electronic states, 3 runs (64 to 80 atoms): 138 to 857 s each on 16 vCPUs (Intel Xeon).", "r²SCAN+rVV10 single point on a slab in our DFT code, with a search for lower electronic states, 2 runs (64 to 80 atoms): 241 to 279 s each on 16 vCPUs (AMD EPYC).", "optB88-vdW single point on a slab in our DFT code, with a search for lower electronic states, 2 runs (64 to 80 atoms): 181 to 277 s each on 16 vCPUs (AMD EPYC, Intel Xeon).", "RPBE single point on a slab in our DFT code, with a search for lower electronic states, 2 runs (64 to 80 atoms): 124 to 153 s each on 16 vCPUs (AMD EPYC).", "searches for saddles and their ends with a learned potential, and not DFT (80 atoms): 18 s on one shared H100.", "rev-vdW-DF2 force constants of an adsorbate by finite differences in our DFT code, 3 runs (80 atoms): 1,062 to 1,906 s each on 16 vCPUs (Intel Xeon)."]}